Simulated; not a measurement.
{"formula": "C14H13AgF6N5P", "space_group": "P-1", "property": "Bader charges", "method": {"name": "r²SCAN+rVV10, with Bader's analysis of the density", "program": "our DFT code", "known_error": "In our tests on over 100 crystals, our DFT code's and VASP's mean charges of an element differed by 0.01 e in the median, and by about 0.3 e at most, in perchlorates, where our DFT code's match a calculation with all the electrons."}, "notes": ["Sites are numbered by element in the order of the structure's list, and are given only where an element's atoms differ by 0.05 e or more.", "A Bader charge is not an oxidation state: in a salt it's usually smaller, and in an alloy it also counts how the atoms share the space.", "Our own script averages the atoms' charges, and gives any maximum of the density on a bond between two like atoms of a non-metal or metalloid to those atoms.", "The remaining notes are on the crystal's structure and ground state.", "r²SCAN+rVV10 puts Cu's and Ag's filled d levels too high, so such a compound's gap is typically 0.6 to 1.1 eV too narrow, and can close."], "structure": {"cell": {"a": 7.744, "b": 10.187, "c": 11.397, "alpha": 75.28, "beta": 70.71, "gamma": 80.02}, "sites": [["Ag", "2i", 0.1849, 0.4195, 0.5037], ["C", "2i", 0.0474, 0.3452, 0.0844], ["C", "2i", 0.0915, 0.2761, 0.2005], ["C", "2i", 0.1089, 0.1341, 0.2365], ["C", "2i", 0.1152, 0.3504, 0.2805], ["C", "2i", 0.1443, 0.0732, 0.3507], ["C", "2i", 0.1619, 0.1546, 0.4258], ["C", "2i", 0.1656, 0.7245, 0.2247], ["C", "2i", 0.2106, 0.8102, 0.0992], ["C", "2i", 0.3173, 0.6693, 0.5397], ["C", "2i", 0.3343, 0.4802, 0.6986], ["C", "2i", 0.3793, 0.7492, 0.5966], ["C", "2i", 0.3994, 0.5527, 0.7613], ["C", "2i", 0.4191, 0.6913, 0.7097], ["C", "2i", 0.4387, 0.4806, 0.8782], ["P", "2i", 0.3561, 0.0646, 0.7859], ["N", "2i", 0.022, 0.4763, 0.0561], ["N", "2i", 0.1303, 0.6554, 0.3254], ["N", "2i", 0.1483, 0.2916, 0.3905], ["N", "2i", 0.2926, 0.5372, 0.5908], ["N", "2i", 0.4853, 0.5435, 0.946], ["H", "2i", 0.0347, 0.2834, 0.0227], ["H", "2i", 0.0945, 0.0736, 0.1753], ["H", "2i", 0.0862, 0.8687, 0.0816], ["H", "2i", 0.106, 0.4605, 0.2546], ["H", "2i", 0.162, 0.9634, 0.3806], ["H", "2i", 0.1908, 0.1116, 0.5156], ["H", "2i", 0.2739, 0.7475, 0.0282], ["H", "2i", 0.2854, 0.7104, 0.451], ["H", "2i", 0.3088, 0.8797, 0.0905], ["H", "2i", 0.314, 0.3734, 0.7368], ["H", "2i", 0.397, 0.8552, 0.5519], ["H", "2i", 0.4255, 0.3709, 0.908], ["H", "2i", 0.4656, 0.7512, 0.7576], ["F", "2i", 0.1975, 0.9626, 0.828], ["F", "2i", 0.2318, 0.1815, 0.7139], ["F", "2i", 0.259, 0.122, 0.9151], ["F", "2i", 0.4512, 0.01, 0.6555], ["F", "2i", 0.4792, 0.9489, 0.8568], ["F", "2i", 0.4862, 0.8321, 0.2563]], "relaxed_in": "r²SCAN+rVV10", "starting_structure": "a measured one from the Crystallography Open Database"}, "values": {"mean_charges_e": {"Ag": 0.63, "C": 0.32, "P": 3.99, "N": -1.13, "H": 0.11, "F": -0.83}, "charges_of_unlike_sites_e": {"C1": 0.69, "C2": 0.01, "C3": 0.0, "C4": 0.56, "C5": 0.01, "C6": 0.52, "C7": 0.97, "C8": 0.06, "C9": 0.51, "C10": 0.55, "C11": -0.01, "C12": 0.0, "C13": -0.02, "C14": 0.69, "N1": -0.83, "N2": -1.36, "N3": -1.31, "N4": -1.32, "N5": -0.83, "H1": 0.1, "H2": 0.11, "H3": 0.12, "H4": 0.12, "H5": 0.08, "H6": 0.1, "H7": 0.12, "H8": 0.12, "H9": 0.13, "H10": 0.13, "H11": 0.12, "H12": 0.09, "H13": 0.12}, "mean_basin_volumes_Å3": {"Ag": 21.0, "C": 10.0, "P": 2.1, "N": 14.9, "H": 6.1, "F": 14.8}}, "ground_state": {"method": "r²SCAN+rVV10", "program": "our DFT code", "energy_above_hull_meV_per_atom": 258, "magnetic_order": "none"}, "run_times": {"this_property": ["Our DFT code, r²SCAN+rVV10 single point with Bader charges (80 atoms, 60 k-points): 1.7 min on 16 vCPUs (AMD EPYC)."]}}